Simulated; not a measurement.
{"formula": "Rb3MgBr5", "space_group": "I4/mcm", "property": "effective masses", "method": {"name": "r²SCAN+rVV10 without spin–orbit coupling or phonons, as the bare bands' conductivity masses, averaged over each edge's carriers at 300 K", "program": "The DFT code and BoltzTraP2 26.3.1", "known_error": "We have no test on bands as narrow as its holes', whose masses depend strongly on the functional, and whose real carriers often hop as small polarons, while in our tests the electrons' masses of 12 semiconductors were 8% off HSE06's."}, "notes": ["A carrier's mass is the harmonic mean over directions.", "The distance to the next band is the least at one k-point, among the states within 0.1 eV of the edge.", "A density-of-states mass gives the effective density of states at 300 K, and can lie under the conductivity mass where a band isn't parabolic.", "Coordinates of k are in the reciprocal axes of the conventional cell.", "The remaining notes are on the crystal's structure and ground state.", "The gap of a halide in r²SCAN+rVV10 is typically 25 to 35% too narrow, by our tests."], "structure": {"cell": {"a": 9.033, "c": 15.218}, "sites": [["Rb", "4a", 0, 0, 0.25], ["Rb", "8h", 0.1553, 0.6553, 0], ["Mg", "4b", 0, 0.5, 0.25], ["Br", "4c", 0, 0, 0], ["Br", "16l", 0.1526, 0.6526, 0.3498]], "relaxed_in": "r²SCAN+rVV10", "starting_structure": "a calculated one from the Alexandria database"}, "values": {"electron_mass_mₑ": 0.36, "electron_masses_by_direction_mₑ": {"in the ab plane": 0.36, "along c": 0.35}, "electron_density_of_states_mass_mₑ": 0.35, "effective_density_of_conduction_states_at_300_K_per_cm3": 5.2e+18, "conduction_bottom_at": "Γ", "distance_to_the_next_conduction_band_eV": 1.73, "hole_mass_mₑ": 3.4, "hole_masses_by_direction_mₑ": {"in the ab plane": 3.7, "along c": 2.9}, "hole_density_of_states_mass_mₑ": 2.9, "effective_density_of_valence_states_at_300_K_per_cm3": 1.2e+20, "valence_top_at": "zone-boundary point k = (0, 0, 1)", "distance_to_the_next_valence_band_eV": 0.02}, "ground_state": {"method": "r²SCAN+rVV10", "program": "dft", "energy_above_hull_meV_per_atom": 10, "magnetic_order": "none"}, "run_times": {"this_property": ["r²SCAN+rVV10 single point with band energies, 6 runs (18 atoms, 16 k-points): from 6 s (bands at 18 k-points) to 37 s (bands at 320 k-points) on 16 vCPUs (AMD EPYC), summing to 1.8 min.", "BoltzTraP2, band interpolation and Boltzmann transport (18 atoms, 7 bands, 175 irreducible k-points): 7 s on 4 vCPUs (AMD EPYC).", "Together these used 30 vCPU-minutes."]}}